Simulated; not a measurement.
{"formula": "YFeSi", "space_group": "P4/nmm", "property": "phonon-limited electrical resistivity", "method": {"name": "An attempt at harmonic phonons and their coupling to the electrons by linear response in r²SCAN, without spin–orbit coupling, and then at the Boltzmann equation, whose result our own script scales to the converged plasma energy", "program": "dft", "known_error": "In our tests it gave 0.35 to 1.6 times the measured resistivities of 37 compounds, and typically 0.85 times."}, "notes": ["The DFT code relaxed the crystal again in r²SCAN, where its volume is 4.4% smaller, its cell's proportions change by 14% and its atoms move by up to 0.28 Å. Linear response gave its harmonic phonons and their coupling to the electrons, on a mesh that stands for a supercell 12 Å wide. The electrons' smearing of 0.4 eV, with which the phonons were calculated, can hide a weak charge-density wave. For the sums over the Fermi surface, the phonons and their coupling were interpolated onto a much denser mesh.", "Spin fluctuations are left out, and if they are strong here they would add to the resistivity.", "The remaining notes are on the crystal's structure and ground state.", "r²SCAN puts the magnetic metals Cr, Fe and Co too low in energy beside many of their compounds, so one that has been made can seem unstable, most of all where that element is among its competing phases.", "r²SCAN can give a metal moments that are too large, or that the real one lacks, and can choose the wrong order."], "caution": "Some of these results are doubtful; see the notes after them.", "values": {"resistivity_300K_microohm_cm": null}, "structure": {"origin_choice": 2, "cell": {"a": 3.929, "c": 7.145}, "sites": [["Y", "2c", 0.25, 0.25, 0.334], ["Fe", "2a", 0.75, 0.25, 0], ["Si", "2c", 0.25, 0.25, 0.7863]], "relaxed_in": "r²SCAN", "starting_structure": "a calculated one from the Open Quantum Materials Database"}, "ground_state": {"method": "r²SCAN", "program": "dft", "energy_above_hull_meV_per_atom": 53, "magnetic_order": "ferromagnetic"}, "notes_on_the_results": {"notes": ["No value is given. The ground state has moments, which a run in PBEsol didn't keep, and this calculation is of the crystal without them.", "The run's numbers follow all the same. They may be far off.", "By the Boltzmann equation, phonons give a perfect crystal 48.0 μΩ cm at 300 K, as the inverse of its mean conductivity. It is 51.2 in the plane of a and b, and 42.6 along c.", "Carriers, in r²SCAN: a plasma energy of 3.19 eV, 0.82 states per eV per atom at the Fermi level, and a root mean square speed of 0.29 × 10⁶ m/s. The plasma energy is a root mean square over directions. It is 3.10 in the plane of a and b, and 3.37 along c. The density of states is averaged over much less than 0.1 eV, and a mean over that range differs from it.", "Scattering: λ = 0.41, and λ_tr = 0.45 with each collision counted by how much it turns the current. Half of λ_tr comes from phonons under 18.7 meV. The lifetime, by Drude's formula, is 10.0 fs.", "In μΩ cm, the resistivity is 1207 λ_tr over the square of the plasma energy in eV, times 0.93 for how fully 300 K excites the phonons, and times 0.97 for the rest: the current favours the states that scatter least, and the bands change within kT of the Fermi level. With only the temperature and the phonons' excitation changed, as in Ziman's formula, it rises by 0.378% per K at 300 K, and falls to 6.43 μΩ cm at 77 K, where that formula errs high. Half of the resistivity at 77 K comes from phonons under 16.3 meV.", "The mean free path, weighted by the current, is 3.20 nm. A square wire 8 nm wide along c, the best of three directions at right angles, would have 54.8 μΩ cm, if its walls scatter every electron diffusely. Wires in other directions may differ: in our two tests on cubic metals, they gave up to 7% more in NiAl, and about twice as much in ReO₃.", "By Drude's formula, the resistivity is scaled from the plasma energy on the Fermi surface's mesh to the converged one. The mean free path isn't scaled, and its change with the mesh isn't given. With an eighth of the points on the mesh for the Fermi surface, the resistivity comes out within 1%, and the wire's differs by 1%. The full mesh's density of states is within 3% of the converged one. The phonons' own mesh wasn't refined. At q = (0.5, 0, 0), q = (0.5, 0, 0.5), q = (0.5, 0.5, 0) and q = (0.5, 0.5, 0.5) in the reciprocal axes of the cell that is given, where a distortion would double the primitive cell, the phonons are merely interpolated, so an instability there could be missed.", "The remaining notes are on the crystal's structure and ground state.", "Learned potentials relaxed some other structures of this formula and put them higher, and DFT didn't calculate them, so one may still be lower."]}, "run_times": {"this_property": ["r²SCAN single point, 2 runs (6 atoms): 6 s (96 k-points) and 9 s (810 k-points) on 4 vCPUs (AMD EPYC).", "r²SCAN relaxation, 2 runs (6 atoms, 384 k-points): 10 s (2 steps) and 19 s (8 steps) on 4 vCPUs (AMD EPYC).", "r²SCAN DFPT electron–phonon coupling with its ground state, Boltzmann resistivity and Eliashberg equations (6 atoms, 486 k-points, 18-point q-mesh, 9,216-point fine k- and q-mesh): 5.0 min on 60 vCPUs (Intel Xeon).", "Together these used 5.0 vCPU-hours."]}}